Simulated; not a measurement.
{"formula": "Sr2MgTeO6", "space_group": "C2/m", "property": "point defect", "of": {"defect": "O vacancy", "site": ["O", "8j", 0.024, 0.2584, 0.2842]}, "method": {"name": "DD-RSH-CAM supercell at one k-point, with the atoms held where r²SCAN left them after a search in PBEsol, and corrected for its size", "program": "VASP 6.6.1, with our DFT code for the band gap and the permittivities, and pydefect 0.10.1 for the correction", "known_error": "Seven anion vacancies' levels were 0.2 eV from measured ones on average."}, "notes": ["VASP then ran DD-RSH-CAM on three of the defect's structures and on the perfect cell, with the atoms held. Those are the states that were stable in r²SCAN or might become so, and the hybrid hasn't tested any other charge. The valence-band top is the perfect cell's highest level, moved by r²SCAN's step from its k-point to the true top, and the gap of 6.4 eV is DD-RSH-CAM's by our DFT code. These values leave out spin–orbit coupling, which hardly changes the ground state's gap. DD-RSH-CAM's share of exact exchange falls from 100% at short range to 29% at long range, which is the inverse of the crystal's electronic permittivity, and is half way between at 0.3 Å.", "The remaining notes are on the crystal's structure and ground state.", "The gap in r²SCAN is typically 20 to 30% too narrow, by our tests."], "caution": "Some of these results are doubtful; see the notes after them.", "values": {"host_band_gap_eV": 6.39, "stable_charges": [2, 1, 0], "further_charges_may_be_stable": true, "transition_levels": [{"charges": "+2/+1", "above_valence_band_eV": 3.3, "below_conduction_band_eV": 3.08}, {"charges": "+1/0", "above_valence_band_eV": 3.42, "below_conduction_band_eV": 2.97}]}, "structure": {"cell": {"a": 9.694, "b": 5.596, "c": 5.63, "beta": 125.43}, "sites": [["Sr", "4i", 0.2499, 0, 0.7481], ["Mg", "2a", 0, 0, 0], ["Te", "2d", 0, 0.5, 0.5], ["O", "4i", 0.2594, 0, 0.2133], ["O", "8j", 0.024, 0.2584, 0.2842]], "relaxed_in": "r²SCAN", "starting_structure": "a calculated one from the Materials Project"}, "ground_state": {"method": "r²SCAN", "program": "our DFT code", "energy_above_hull_meV_per_atom": 0, "magnetic_order": "none"}, "notes_on_the_results": {"notes": ["Charges from +2 to 0 were calculated, in a supercell of 60 atoms whose images lie 9.7 Å apart. There, at one mean-value k-point, away from Γ, VASP relaxed eight defect structures with PBEsol, and then, with r²SCAN, the best at each charge that the defect held. A relaxation stops, often at its first step in the second functional, once it is predicted to gain under 4 meV more in the first or 8 meV in the second, and that gain is counted. One that runs out of steps may have up to 50 meV left. The size correction (after Kumagai and Oba) uses a static permittivity of 12.9 to 15.8 by axis. Of two sites it is on the one that is lowest at a charge of +2, by 0.07 eV in PBEsol. Its other charges were started only there, and on another site its levels may differ.", "As the Fermi level rises through the gap, the defect's charge goes from +2 to +1, then 0. (+2/+1) lies 3.30 eV above the valence-band top and 3.08 eV below the conduction-band bottom. (+1/0) lies 3.42 eV above the valence-band top and 2.97 eV below the conduction-band bottom. No negative state was found to be stable in the gap.", "Counting from the valence-band top, the study from r²SCAN's energies, in HSE06's gap of 4.6 eV, has (+2/+1) at 2.03 eV; (+1/0) at 2.26 eV. That puts (+2/+1) 2.55 eV and (+1/0) 2.32 eV below HSE06's conduction-band bottom.", "At a charge of +2, its nearest Te (at first 1.92 Å away) moves about 0.15 Å outwards, and its nearest Mg (at first 2.07 Å away) moves about 0.2 Å outwards. At a charge of +1, with one unpaired electron and 92% of the atoms' spin on one Te and four O, its nearest Te (at first 1.92 Å away) moves by under 0.05 Å on average, and its nearest Mg (at first 2.07 Å away) moves about 0.15 Å outwards. At a charge of 0, its nearest Te (at first 1.92 Å away) moves about 0.15 Å inwards, and its nearest Mg (at first 2.07 Å away) moves about 0.1 Å outwards.", "At a charge of 0, DD-RSH-CAM leaves a force of 1.3 eV/Å, net of any in the perfect cell, on an atom, so that state might gain up to some tenths of an eV by relaxing.", "No run was made at a negative charge, since the search stops where PBEsol shows no level of the defect's own for more electrons, so such a state isn't ruled out.", "The charge +1 is stable by only 0.06 eV, which is within this method's error, so it may not be stable at all. In our tests on nine oxides of Zn, Cd or main-group metals, DD-RSH-CAM's gap was always wider than the measured one, by 0.7 eV on average. So this gap may be too wide, and levels may lie nearer one edge or both than is given."]}, "run_times": {"this_property": ["Our DFT code, r²SCAN DFPT permittivity and Born charges with their ground state (10 atoms, 4×4×4 k-mesh, further k-points of its own for the field's response): 15 s on 4 vCPUs (AMD EPYC).", "Our DFT code, RPA@r²SCAN dielectric matrix at one q-point with its ground state (10 atoms, 4 k-points, 1,117 empty bands, 150 eV screening cutoff): 18 s on 16 vCPUs (Intel Xeon).", "Our DFT code, DD-RSH-CAM single point (10 atoms, 48 k-points): 16 s on 16 vCPUs (AMD EPYC).", "Our DFT code, DD-RSH-CAM's screened stand-in single point with band energies (10 atoms, 48 k-points, bands at 2 k-points): 37 s on 16 vCPUs (AMD EPYC).", "Our DFT code, r²SCAN single point (10 atoms, 4×4×4 k-mesh): 4 s on 4 vCPUs (Intel Xeon 6975P-C).", "Our DFT code, HSE06 single point with band energies (10 atoms, 48 k-points, bands at 2 k-points): 35 s on 16 vCPUs (AMD EPYC).", "Our DFT code, r²SCAN single point with band energies (10 atoms, 162 k-points, bands at 4 k-points): 7 s on 4 vCPUs (AMD EPYC).", "Our DFT code, r²SCAN DFPT Γ-point phonons, permittivity and Born charges with their ground state (10 atoms, 4×4×4 k-mesh, further k-points of its own for the field's response): 88 s on 4 vCPUs (Intel Xeon Platinum 8488C).", "pydefect, finite-size charge corrections, 9 runs: 2 to 3 s each on 4 vCPUs, summing to 20 s.", "Its runs, timed or not, include those on the perfect crystal, and the semilocal search for the defect's structures."]}}